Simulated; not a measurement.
{"formula": "Ag2Zr(SeO3)2F2", "space_group": "Cmce", "property": "surface energy and band edges", "of": {"face": "(0 0 1)", "terminations": ["O, with Se at 0.47 Å, Se (out of SeF2) at 0.68 Å, O at 0.96 Å, Ag2O4 at 1.49 Å, 2 O at 1.65 Å, 2 F (out of SeF2) at 2.22 Å and Se at 2.51 Å beneath it as cut", "Se (out of SeF2), with O at 0.28 Å, 2 O at 0.97 Å, 2 F (out of SeF2) at 1.54 Å and Ag2Zr2 at 2.38 Å beneath it as cut"]}, "method": {"name": "r²SCAN on a slab", "program": "dft"}, "notes": ["The cut isn't flat, but goes round some atoms.", "The cut breaks 6.9 Ag–O (2.35 to 2.45 Å) and 1.7 Zr–O (2.14 Å) bonds per nm², for the two new faces together.", "The slab's two sides differ, so its energy and stress are their means, and any pair of numbers is in the order of the terminations.", "The slab is bare and stoichiometric. A learned potential (PET-OMat) chose its cut.", "The remaining notes are on the crystal's structure and ground state.", "r²SCAN puts Cu's and Ag's filled d levels too high, so such a compound's gap is typically 0.8 to 1.5 eV too narrow, and can close."], "caution": "Some of these results are doubtful; see the notes after them.", "structure": {"cell": {"a": 7.404, "b": 31.432, "c": 6.29}, "sites": [["Ag", "8d", 0.2204, 0, 0], ["Ag", "8e", 0.25, 0.2328, 0.25], ["Zr", "8e", 0.25, 0.1193, 0.25], ["Se", "8f", 0, 0.0756, 0.6623], ["Se", "8f", 0, 0.182, 0.8721], ["O", "8f", 0, 0.0243, 0.7364], ["O", "8f", 0, 0.2353, 0.9161], ["O", "16g", 0.183, 0.0741, 0.491], ["O", "16g", 0.1823, 0.1685, 0.0259], ["F", "8f", 0, 0.0933, 0.1215], ["F", "8f", 0, 0.1453, 0.3869]], "relaxed_in": "r²SCAN", "starting_structure": "a measured one from the Crystallography Open Database", "slab": {"atoms": 156, "thickness_A": 18.9, "surface_cell": {"a": 7.4, "b": 16.15, "gamma": 76.7}}}, "values": {"mean_surface_energy_J_per_m2": null, "ionisation_energy_eV": null, "electron_affinity_eV": null}, "ground_state": {"method": "r²SCAN", "program": "dft", "energy_above_hull_meV_per_atom": 0, "magnetic_order": "none"}, "notes_on_the_results": {"notes": ["As cut, the slab has an electric field inside, from a polar cut or from charge that passes between its sides, and it wasn't relaxed. Another termination of this face needn't have one. Such a field tilts a slab's levels, and makes its energy depend on its thickness. So its figures are unreliable, and none is given as a value."], "on_the_method": {"known_error": "None applies, since it gives no value."}}, "run_times": {"this_property": ["The learned potential PET-OMat, first guess at the structure, which DFT may not use (52 atoms): 18 s on 4 vCPUs (AMD EPYC).", "The learned potential PET-OMat, screening and relaxations of candidate slabs, 6 runs: from 10 s (at most 128 atoms) to 25 min (at most 200 atoms, 8 faces) on 16 vCPUs (AMD EPYC), summing to 59 min.", "r²SCAN relaxation in a fixed cell, 6 runs (cell with vacuum): from 16 s (52 atoms, 9 k-points, 7 steps) to 6.5 min (156 atoms, 6 k-points, 8 steps) on 16 vCPUs, summing to 19 min.", "r²SCAN single point, 22 runs: from 17 s (52 atoms, 36 k-points) to 31 min (156 atoms, 32 k-points, cell with vacuum) on 16 vCPUs, summing to 2.0 h.", "r²SCAN single point (52 atoms, 4 k-points, cell with vacuum): 50 s on 4 vCPUs (Intel Xeon).", "r²SCAN single point, 2 runs (260 atoms, 24 k-points, cell with vacuum): 39 to 43 min each on 32 vCPUs (Intel Xeon).", "r²SCAN single point with band energies, 3 runs (cell with vacuum): from 59 s (104 atoms, 12 k-points, bands at 16 k-points) to 18 min (260 atoms, 6 k-points, bands at 14 k-points) on 16 vCPUs, summing to 30 min.", "r²SCAN single point with band energies (52 atoms, 12 k-points, bands at 1 k-point): 43 s on 4 vCPUs (Intel Xeon).", "HSE06 single point (52 atoms, 12 k-points): 47 s on 32 vCPUs (Intel Xeon).", "HSE06 single point, 3 runs (cell with vacuum): from 96 s (52 atoms, 4 k-points) to 12 min (156 atoms, 2 k-points) on 16 vCPUs (Intel Xeon), summing to 25 min.", "Together these used 111 vCPU-hours.", "These runs were for 7 cuts of its faces together."]}}